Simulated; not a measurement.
{"formula": "BiB3O6", "space_group": "C2", "property": "the electronic permittivity and Born charges in a chosen functional, on the same structure", "method": {"name": "the electrons' response, starting from the crystal as relaxed in r²SCAN", "program": "our DFT code", "settings": {"functional": "hse06"}, "run_in": "HSE06", "as_run": ["Our DFT code calculated the response to a field by perturbation theory in HSE06, on the structure from r²SCAN."], "by_quantity": ["birefringence: HSE06, on the structure from r²SCAN, of the electrons alone, at long wavelengths; in size", "electronic permittivity: HSE06, on the structure from r²SCAN", "refractive index: HSE06, on the structure from r²SCAN, of the electrons alone, at long wavelengths"], "in_general": "Perturbation theory in the chosen functional, with no U, gives the electrons' response to a uniform field, with local fields and exchange and correlation. The structure and magnetic order stay the ground state's, so a difference between functionals is the electrons' alone. Against about 20 crystals' measurements, the mean permittivity in PBEsol was typically 10% high, in r²SCAN 4% high and in HSE06 2% off, more at narrow gaps. Our DFT code, or in a repeat VASP, gives the permittivity and the Born charges, and our own scripts impose the crystal's symmetry and the charges' sum rule, and take square roots for the indices."}, "notes": ["Our DFT code calculated the response to a field by perturbation theory in HSE06, on the structure from r²SCAN."], "values": {"electronic_permittivity_in_HSE06": 3.2, "refractive_index_in_HSE06": 1.79, "birefringence_in_HSE06": 0.162}, "structure": {"cell": {"a": 7.09, "b": 5.077, "c": 6.545, "beta": 105.25}, "sites": [["Bi", "2a", 0, 0, 0], ["B", "2b", 0, 0.7144, 0.5], ["B", "4c", 0.2485, 0.5585, 0.3052], ["O", "4c", 0.0927, 0.8894, 0.6829], ["O", "4c", 0.1477, 0.5486, 0.4519], ["O", "4c", 0.2084, 0.7034, 0.1227]], "relaxed_in": "r²SCAN", "starting_structure": "a measured one from the Crystallography Open Database"}, "notes_on_the_results": {"notes": ["Electronic permittivity ε∞, with the ions held: 2.99 along b, and from 3.05 to 3.57 in the plane of a and c, with a mean of 3.20. Well below the gap and above the vibrations, the mean gives a refractive index of 1.790, and the birefringence is 0.162.", "Born charges in e, as means over directions: Bi +4.13 (principal values +3.50, +3.64 and +5.26), B1 +2.82 (principal values +2.57, +2.74 and +3.16), B2 +2.24 (principal values +0.95, +2.73 and +3.03), O1 −2.01 (principal values −2.87, −2.32 and −0.84), O2 −1.74 (principal values −2.98, −1.33 and −0.93), O3 −1.96 (principal values −3.28, −1.85 and −0.74)."]}, "run_times": {"this_calculation": ["Our DFT code, HSE06 single point (10 atoms, 30 k-points): 12 s on 16 vCPUs (AMD EPYC).", "Our DFT code, HSE06 DFPT permittivity and Born charges with their ground state, 2 runs (10 atoms): 2.1 min (30 k-points) and 6.5 min (108 k-points) on 16 vCPUs.", "Together these used 2.4 vCPU-hours."]}}